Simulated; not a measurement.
{"property": "adsorption energy", "adsorbate": "TaCl5", "adsorbate_name": "tantalum pentachloride", "adsorbate_formula": "Cl5Ta", "surface": "a free sheet of graphene", "series": ["Adsorption of compounds of Ta on a free sheet of graphene, changing the ligands", "Adsorption of the compounds MCl5 on a free sheet of graphene, changing the central atom M", "Adsorption of TaCl5 on layered materials, changing the material"], "definition": "The energy of the slab with one adsorbate, less those of the relaxed clean slab and the free adsorbate, so that a negative one means binding. It has no zero-point, thermal or spin–orbit term.", "method": "Plane-wave PAW DFT, with a dipole correction and Gaussian smearing of 0.2 eV, extrapolated to none. r²SCAN+rVV10 relaxed the slabs at a cutoff of 570 eV with a shifted 3×3 mesh. rev-vdW-DF2 and RPBE-D3 are self-consistent single points on those structures, at 510 eV. D3 is the dftd3 library's, with zero damping for RPBE. The free adsorbate is in a box, at Γ with 0.01 eV of smearing. The DFT code's cutoffs are the middle of a smooth edge, and its single points have its search for lower electronic states. The slab's runs have no spin.", "slab": "The sheet has the bulk crystal's lattice, and one atom is held so that it can't drift. Its cell has 50 C, and one adsorbate on one side, which is 0.77 per nm².", "search": "The learned potential PET-MAD with D3 and another learned potential proposed poses from 208 starts and 48 further moves. DFT took a few steps in 6 trials, and went on to relax 3. The search was for the whole molecule, and didn't look for its reactions, whose products may lie much lower. Starts were put in contact, so a barrier may lie between the gas and a structure here.", "known_errors": "Against 9 measured energies of hydrocarbons, N₂ and CO on graphite or graphene, r²SCAN+rVV10 passed our check. It missed them by 0.01 eV on average (3% of their mean), and changes between like cases by 0.02 eV (7%). The other methods' errors in the energies were 6% in rev-vdW-DF2 and 6% in RPBE-D3. None of those adsorbates had Cl or Ta, so this case counts as unchecked. In 76 adsorptions of molecules on silicon and, less often, its oxide and nitride, mostly weak ones, the mean differences from our values corrected to CCSD(T) were 8% (0.05 eV) for r²SCAN+rVV10, 10% for rev-vdW-DF2, 12% for ωB97M-V, 15% for RPBE-D3 and 17% for HSE06-D3. In 70 random cases, two searches that were at least as thorough as this one differed by over 0.05 eV in five (by up to 1.2 eV, or about 50%), and in a sixth only one of them found a minimum with the molecule whole. So a lower structure is missed in a few per cent or more. In 25 cases, 1.3 to 2 times the area moved the energy by 0.02 eV on average (1%), and 0.19 at most. In 27 cases on nine crystalline faces, a slab half as thick again moved it by 0.01 eV on average (1%) and 0.08 at most, but on rutile TiO₂(110) the thickness moved it by up to 0.3 eV (12%).", "adsorption_energy_eV": {"r²SCAN+rVV10": -0.48, "rev-vdW-DF2": -0.45, "RPBE-D3": -0.46}, "agreement": "The 3 functionals agree on the sign. They span 0.03 eV, or 6% of r²SCAN+rVV10's value.", "in_r²SCAN+rVV10": {"geometry": {"about": "A bond here is a distance within 0.4 Å of the sum of two covalent radii, or 0.3 Å with H.", "binding": "No atom of it is within bonding distance of the surface, and it has no ordinary hydrogen bond.", "pair_that_comes_nearest_to_a_bond_ang": {"adsorbate Ta to surface C": 3.91}, "height_of_its_lowest_Cl_over_the_outermost_C_ang": 3.26, "its_most_changed_bonds_free_and_adsorbed_ang": {"Ta–Cl": [[2.319, 2.231], [2.267, 2.31], [2.267, 2.31], [2.267, 2.302]]}, "largest_move_in_the_slab_but_for_H_ang": {"C": 0.02}, "shortest_distance_to_its_periodic_images_ang": 7.82}, "parts_of_the_energy_eV": {"straining_the_slab": 0.0, "straining_the_adsorbate": 0.1, "joining_the_two_in_those_shapes": -0.58}, "rVV10's_term_within_the_whole_eV": -0.38, "bader_charges_e": {"net_on_the_adsorbate's_atoms": -0.03}, "dipole_of_the_free_adsorbate_debye": 0.01, "work_function_clean_and_covered_eV": [4.27, 4.46], "vibrations": {"about": "Harmonic and unscaled. The slab is fixed. Modes against the surface are rough, and those under 100 cm⁻¹ aren't listed.", "free_per_cm": [406, 405, 405, 365, 332, 188, 187, 167, 141, 141], "adsorbed_per_cm": [427, 391, 373, 368, 325, 213, 158, 155, 139, 136, 131], "change_of_zero_point_energy_on_adsorption_eV": 0.01}, "other_relaxed_structures": [{"binding": "No atom of it is within bonding distance of the surface, and it has no ordinary hydrogen bond.", "energy_from_the_same_zero_eV": -0.44}], "structure": {"about": "In Å, from the slab's nearest atom, with z along the outward normal.", "cell_ang": [[12.274, 0.0, 0.0], [-6.137, 10.629, 0.0], [0.0, 0.0, 21.0]], "adsorbate": ["Ta 0.65 -2.42 3.88", "Cl -0.46 -0.49 3.29", "Cl 2.61 -1.30 3.38", "Cl -1.31 -3.55 3.39", "Cl 1.76 -4.36 3.31", "Cl 0.65 -2.40 6.11"], "nearest_atoms_of_the_slab": ["C 0.00 0.00 0.00", "C 2.46 -4.25 0.01", "C -1.23 -0.71 0.00", "C 1.23 -4.96 0.01", "C 3.68 -0.71 0.02", "C 2.46 0.00 0.02", "C -2.45 -4.25 0.03", "C 3.68 -2.13 0.02", "C -2.46 -2.83 0.02", "C -1.23 -4.96 0.03", "C -1.23 -2.12 0.01", "C 0.00 -2.83 0.02", "C 0.00 -4.25 0.02", "C 1.23 -0.71 0.01", "C 2.46 -2.83 0.01", "C 1.23 -2.13 0.02", "C 0.00 1.42 0.01", "C 3.68 -4.96 0.02", "C -2.46 0.00 0.01", "C 1.23 -6.38 0.02"]}}, "orbital_levels_from_the_vacuum_eV": {"about": "An empty level within 1.2 eV of the vacuum is left out.", "r²SCAN+rVV10": {"free_adsorbate": {"highest_filled": -8.12, "lowest_empty": -4.33}}}, "runs_below": "They are those on the slab with its adsorbate, and any that ran out of memory. The references' had like inputs, and are left out with their warnings. The first steps were stopped after six on purpose, which the DFT code can call a failure.", "run_times": ["relaxations with a learned potential, and not DFT (56 atoms): 14 s on one shared H100.", "search for poses with the learned potential PET-MAD-S 1.6.0 and D3 (56 atoms): 746 s on 16 vCPUs (AMD EPYC).", "r²SCAN+rVV10 first steps from several poses in the DFT code, 2 runs (56 atoms): 209 to 808 s each on 8 vCPUs (AMD EPYC, Intel Xeon).", "r²SCAN+rVV10 relaxation, 3 runs (56 atoms): 88 to 906 s each on 8 vCPUs (Intel Xeon).", "r²SCAN+rVV10 forces at displaced structures, for vibrations, in the DFT code (56 atoms): 982 s on 8 vCPUs (AMD EPYC).", "r²SCAN+rVV10 single point, 2 runs (56 atoms): 99 to 128 s each on 8 vCPUs (AMD EPYC).", "rev-vdW-DF2 and RPBE single points (56 atoms): 127 s on 8 vCPUs (Intel Xeon)."]}